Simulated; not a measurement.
{"step": "Mo(CH2CHCH2)4* + O* → Mo(CH2CHCH2)3(CH2CHCH)* + OH*", "covered_by": "O*, 16 in the cell, or 9.1 a nm²", "face": "Mo(110)", "about": "Part of a network of reactions for the thermal atomic layer deposition of Mo on itself. The slab was cut from the crystal at rev-vdW-DF2's lattice (a = 3.149 Å), and is 6.7 Å thick, with its lowest 50% of atoms held. In rev-vdW-DF2's tests of this slab with Cl, CO and an adatom, a finer k-mesh than the energies' moved an energy of adsorption by up to 0.03 eV (1.5%), a wider cell (where the site was the same) by 0.02 eV (0.8%), and more held layers by 0.02 eV (0.9%), where the percentages are of those energies' mean size. ", "method": "Plane-wave PAW DFT in our DFT code. rev-vdW-DF2 made the structures and vibrations, from starts that learned potentials proposed, and r²SCAN+rVV10, optB88-vdW and RPBE are single points on those structures. optB88-vdW is close kin to rev-vdW-DF2, so their agreement shows little. RPBE has no dispersion, so it binds large fragments too weakly, to the slab and to each other. A star marks what is adsorbed. Energies are electronic, with no zero-point energy unless they say so. PET-MAD ran with D3 dispersion. The slab is Mo100, with its lowest 50 atoms held, in a cell of 1.75 nm² by 27.5 Å, with a dipole correction. Its k-mesh is 2×2 shifted for structures and 3×3 for energies, which are extrapolated from a Gaussian smearing of 0.2 eV. Each energy had a search for lower electronic states. rev-vdW-DF2's also tested for a magnet, and the other methods have spin only where it found one. In a bond or a structure the slab's atoms are marked (s) and the layer's (l), and z is from the slab's highest atom under the layer alone. Atoms count as bonded within 1.22 times the sum of their covalent radii plus 0.1 Å, and hollows of different stacking aren't told apart. Wavenumbers are with the slab held still, so by the reduced mass the stretch of a bond to one of its atoms is too low, by up to about half where that atom is much the lighter. The layer is held still too, so the stretch of a heavy atom's bond to one of its light atoms can be several times too low. The layer's copies are spectators, and whatever the equation names is added to them. Every structure has that same count, which stay whole on the slab but are arranged anew, and its energy is taken against the layer alone, as its own search arranged it, which needn't be the lowest way. What is added can squeeze the spectators into the rest of a small cell, which can cost more than on a wide face at this coverage. Only a metal atom that is added, bare or in a complex, may bond to spectators, and not if one of its ligands is their like. Any other bond to one counts as another species, and so as another step. Whether such a layer would form, or last at a process's temperature, isn't tested here. Each reactant and product is at its lowest found, in a cell of its own with the whole layer. But Mo(CH2CHCH2)4* was sought by landing the free molecule, so a lower form may lie behind a barrier. A path may pass through such a form, and the values still count from the given one.", "the_layer_alone_in_rev-vdW-DF2": {"copies_by_their_bonds": {"O to 3 Mo": 15, "O to 4 Mo": 1}}, "search": "The learned potential PET-MAD began 18 scans and 40 guesses with the bonds half made, tried tops in 64 further arrangements of the spectators, and refined the lowest. A further search put DFT's top on the clean face among the spectators. Another search began from a low pose of Mo(CH2CHCH2)4* that DFT had relaxed. DFT tried only the lowest few paths, and a lower one may exist. Moves between sites, of the spectators too, are taken to be faster than the step.", "known_errors": ["Against 15 barriers of small molecules on Ru, Rh, Ir and NiAl, derived from measurements (three are those of functionals that match molecular beams, one of them RPBE), the mean absolute error was 0.41 eV (46% of the mean size) in rev-vdW-DF2, 0.50 (55%) in r²SCAN+rVV10, 0.35 (39%) in optB88-vdW and 0.16 (18%) in RPBE. On average rev-vdW-DF2 put the 7 from the gas 0.56 eV (77%) too low, the 5 splittings on the surface 0.29 eV (31%) too low and the 3 recombinations 0.28 eV (22%) too high. In rev-vdW-DF2, 29 differences between them of over 0.2 eV (0.87 on average) were 58% off, and 86% had the right sign. So rev-vdW-DF2 missed our pass mark (0.2 eV and 25%, with differences under 50% off and 85% right in sign). RPBE met it. Trends between faces are barely tested. No measured case had a halogen, a precursor or a large ligand, or was on Mo or a silicide.", "In all 26 whole reactions that were checked against tabulated enthalpies (of metal halides, carbonyls and RuO₄), all four methods put the way from the gaseous precursor to the film too far uphill, by a mean 1.6 to 1.9 eV a molecule (47% to 57% of the mean size). Their spread doesn't show this error, and how it's shared among the steps is unknown.", "That check is of clean faces. Among spectators only two values were checked, water's binding among O on Ru and CO's barrier to burning among O on Rh (with 0.44 of a layer, against the measured 0.5), and the mean absolute error was 0.18 eV (20% of the mean size) in rev-vdW-DF2, 0.33 (37%) in r²SCAN+rVV10, 0.18 (21%) in optB88-vdW and 0.27 (30%) in RPBE. These are too few for a pass.", "A lower arrangement may exist. A fragment that is no step's reactant has seldom had such a start.", "Of 161 random states and tops on covered faces, a search twice as long from another seed found one lower by over 0.1 eV for 29 (18%), by 1.12 eV at most, and only a higher one for 25. It found one for 1 of the 2 that had none.", "In 14 random cases with no spin in the narrower cells, VASP's r²SCAN+rVV10 gave the saddles' heights over their two ends within 0.008 eV of this program's on average (1.0% of their mean size), and 0.04 eV at worst."], "outcome": "The top is a saddle that was converged on DFT's forces, with a negative curvature along its mode. DFT relaxations from its two sides gave the structures before and after it. Those could stop at 0.05 eV/Å, so either may be a shelf and no true minimum.", "top_above_the_reactants_eV": {"covered": {"rev-vdW-DF2": 1.48, "r²SCAN+rVV10": 1.51, "optB88-vdW": 1.62, "RPBE": 1.99, "range": "0.51 eV, 31% of their mean size (0.14 eV without RPBE)"}, "clean": {"rev-vdW-DF2": 1.22, "r²SCAN+rVV10": 1.38, "optB88-vdW": 1.28, "RPBE": 1.51}}, "rise_of_the_top_from_the_clean_face_eV": {"rev-vdW-DF2": 1.79, "r²SCAN+rVV10": 1.8, "optB88-vdW": 1.64, "RPBE": 1.78, "range": "0.16 eV, 9% of their mean size (0.16 eV without RPBE)", "signs": "agree"}, "rates": {"about": "By transition-state theory, at kT/h over the highest in free energy of the top and the two sides, with no tunnelling, diffusion or count of equivalent paths. Where two fragments meet, a constant is per site, and is to be multiplied by both coverages. The adsorbate's atoms vibrate harmonically on a rigid slab, with imaginary modes and those under 50 cm⁻¹ raised to that, which understates the entropy of what is loosely bound. They leave out the layer's own vibrations and the entropy of its arrangements. The products apart have no energy here, so no rise to them is counted.", "°C": [200, 300, 400], "forward": {"rev-vdW-DF2_zero_point_change_to_the_top_eV": -0.25, "rev-vdW-DF2_prefactor_over_the_top_at_300_°C_per_s": "8.5e+12", "log10_rate_constant_per_s": {"rev-vdW-DF2": [-0.2, 2.1, 3.8], "r²SCAN+rVV10": [-0.6, 1.8, 3.5], "optB88-vdW": [-1.7, 0.9, 2.8], "RPBE": [-5.7, -2.4, 0.0], "range": [5.5, 4.5, 3.8], "range_without_RPBE": [1.5, 1.2, 1.0]}}}, "in_rev-vdW-DF2": {"apart": {"Mo(CH2CHCH2)4*": "C to 2 Mo; C to 1 Mo; C to 3 Mo", "O*": "O to 3 Mo", "Mo(CH2CHCH2)3(CH2CHCH)*": "Mo to 4 Mo; C to 1 Mo (×4); C to 2 Mo (×5); Mo to a spectator's O"}, "along_the_path": {"before": {"eV_against_the_top_on_the_structures_mesh": -0.95, "parting_C10–H12_Å": 1.13, "forming_H12–O34_Å": 2.1, "bonded": "C to 2 Mo (×3); C to 1 Mo; H to 1 Mo (×2); C to 3 Mo; O to 3 Mo"}, "top": {"eV_against_the_top_on_the_structures_mesh": 0.0, "parting_C10–H12_Å": 1.72, "forming_H12–O34_Å": 1.08, "bonded": "C to 2 Mo (×3); C to 1 Mo; C to 3 Mo; H to 1 Mo; O to 3 Mo"}, "after": {"eV_against_the_top_on_the_structures_mesh": 0.0, "parting_C10–H12_Å": 1.85, "forming_H12–O34_Å": 1.04, "bonded": "C to 2 Mo (×4); C to 1 Mo; H to 1 Mo; O to 3 Mo"}}, "at_the_top": {"bonds_to_the_slab_Å": {"C2–Mo(s)": [2.35, 2.56], "C5–Mo(s)": [2.25], "C7–Mo(s)": [2.4, 2.42], "C13–Mo(s)": [2.56, 2.61, 2.65], "H14–Mo(s)": [2.08], "C15–Mo(s)": [2.2, 2.62], "O34–Mo(s)": [2.09, 2.14, 2.22]}, "own_bonds_Å": {"Mo1–C5": 2.43, "C2–C5": 1.47, "C5–C7": 1.47, "Mo1–C10": 2.02, "C10–C13": 1.48, "C13–C15": 1.51, "Mo1–C18": 2.28, "Mo1–C21": 2.28, "C18–C21": 1.41, "Mo1–C23": 2.22, "C21–C23": 1.42, "Mo1–C26": 2.34, "Mo1–C29": 2.22, "C26–C29": 1.41, "Mo1–C31": 2.19, "C29–C31": 1.43}, "bader_charge_e": -1.69, "bader_charges_e": {"Mo1": 1.42, "C2": -0.35, "C5": -0.33, "C7": -0.31, "C10": -0.45, "C13": -0.29, "C15": -0.35, "C18": -0.16, "C21": -0.1, "C23": -0.23, "C26": -0.14, "C29": -0.12, "C31": -0.23, "O34": -1.14}, "work_function_eV": {"the_layer_alone": 5.62, "with_it": 4.53}, "wavenumbers_cm-1": "167i 40 50 76 87 105 117 120 140 153 194 213 221 233 239 270 308 315 331 344 349 369 371 389 399 411 415 441 480 491 504 512 525 535 565 592 638 645 684 699 738 749 768 817 851 860 874 893 896 901 913 914 921 930 939 953 967 970 1005 1011 1040 1044 1064 1114 1173 1177 1179 1185 1208 1216 1227 1265 1275 1361 1364 1374 1376 1400 1434 1438 1468 1481 1708 2649 2675 2788 2930 2934 2961 2965 2977 2985 3004 3007 3036 3058 3072 3077 3077 3091 3132 3142", "to_the_nearest_spectators_Å": ["H4–O(l) 2.22", "H3–O(l) 2.35", "H14–O(l) 2.42"], "structure_Å": "Mo1 0.00 0.00 4.04; C2 2.35 0.64 1.86; H3 3.16 1.26 2.27; H4 2.52 -0.41 2.10; C5 1.02 1.19 2.18; H6 0.14 0.58 1.82; C7 0.92 2.64 1.91; H8 -0.03 3.10 2.20; H9 1.77 3.21 2.32; C10 -1.32 -0.93 2.81; H11 -1.74 -1.93 3.01; H12 0.07 -1.66 2.10; C13 -2.18 -0.24 1.84; H14 -3.14 -0.83 1.82; C15 -2.56 1.22 1.83; H16 -1.98 1.89 2.48; H17 -3.63 1.36 2.13; C18 -1.65 0.39 5.56; H19 -2.05 -0.36 6.24; H20 -2.40 0.81 4.87; C21 -0.53 1.17 5.92; H22 0.04 0.96 6.83; C23 -0.03 2.04 4.92; H24 0.92 2.55 5.04; H25 -0.75 2.58 4.29; C26 -0.20 -2.05 5.14; H27 -0.96 -2.22 5.90; H28 -0.20 -2.78 4.32; C29 0.99 -1.38 5.46; H30 1.18 -0.98 6.46; C31 1.86 -1.10 4.36; H32 2.72 -0.44 4.53; H33 2.04 -1.88 3.60; O34 0.45 -2.07 1.18; Mo(s) 1.16 1.29 -0.06; Mo(s) 3.89 1.21 -0.11; Mo(s) 0.32 3.76 -0.14; Mo(s) -3.54 -1.16 -0.19; Mo(s) -1.67 1.24 -0.19; Mo(s) -0.84 -1.23 -0.23; Mo(s) -4.33 1.51 -0.08; Mo(s) 0.10 -3.86 -0.08; Mo(s) 1.95 -1.36 -0.18; O(l) 3.23 -2.25 1.07; O(l) 4.38 2.86 1.05; O(l) -5.25 -0.12 0.87"}}, "notes": ["Mo(CH2CHCH2)4* is bound differently on the clean face (C to 3 Mo (×3); C to 1 Mo (×2); H to 1 Mo (×3); C to 2 Mo), so the two faces' values are of unlike states.", "Some of the clean face's values are from a cell of another width.", "The two faces' tops are bound in unlike ways, so their difference includes a change of path."], "run_times": ["a search for a fragment's layers with the learned potential PET-MAD (137 atoms): 3,365 s on 16 vCPUs (AMD EPYC).", "anneals by molecular dynamics, and relaxations with a learned potential, and not DFT (116 atoms): 121 s on one shared H100.", "relaxations with a learned potential, and not DFT (116 atoms): 2 s on one shared H100.", "rev-vdW-DF2 relaxation of a slab in our DFT code, 4 runs (116 atoms): 97 to 156 s each on 16 vCPUs (AMD EPYC).", "rev-vdW-DF2 single point on a slab in our DFT code, with a search for lower electronic states, 2 runs (116 atoms): 69 to 389 s each on 16 vCPUs (AMD EPYC).", "a search for a fragment's poses with the learned potential PET-MAD (133 atoms): 1,931 s on 16 vCPUs (AMD EPYC).", "a search for a step's saddles with the learned potential PET-MAD, 4 runs (134 to 150 atoms): 2,047 to 3,357 s each on 16 vCPUs (AMD EPYC, Intel Xeon).", "a search for a fragment's poses among spectators with the learned potential PET-MAD (149 atoms): 751 s on 16 vCPUs (Intel Xeon).", "rev-vdW-DF2 search for a saddle and its ends in our DFT code, with the learned potential PET-MAD choosing the steps, 4 runs (150 atoms): 1,408 to 5,307 s each on 16 vCPUs (AMD EPYC, Intel Xeon).", "a run of our DFT code that needed more memory, 2 runs (116 to 150 atoms): 224 to 295 s each on 16 vCPUs (AMD EPYC).", "rev-vdW-DF2 single point on a slab in our DFT code, with a search for lower electronic states, 2 runs (116 to 150 atoms): 343 to 346 s each on 32 vCPUs (AMD EPYC).", "r²SCAN+rVV10 single point on a slab in our DFT code, with a search for lower electronic states, 2 runs (116 to 150 atoms): 479 to 493 s each on 16 vCPUs (AMD EPYC).", "optB88-vdW single point on a slab in our DFT code, with a search for lower electronic states, 2 runs (116 to 150 atoms): 127 to 533 s each on 16 vCPUs (AMD EPYC, Intel Xeon).", "RPBE single point on a slab in our DFT code, with a search for lower electronic states, 2 runs (116 to 150 atoms): 114 to 118 s each on 16 vCPUs (AMD EPYC).", "rev-vdW-DF2 force constants of an adsorbate by finite differences in our DFT code, 6 runs (150 atoms): 1,601 to 5,232 s each on 16 vCPUs (AMD EPYC, Intel Xeon)."]}